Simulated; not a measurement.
{"material": "amorphous Al₆₉Zr₁₆Ti₁₀Hf₅ oxide", "family": "amorphous high-κ oxides", "design": {"base": "Al", "second": "Zr", "second_percent": 16, "third": "Hf", "third_percent": 5, "fourth": "Ti", "fourth_percent": 10, "nitrogen": 0}, "nominal_atomic_percent": {"Al": 25.99, "Hf": 1.88, "O": 62.34, "Ti": 3.77, "Zr": 6.03}, "method": "One cell of this glass, which learned potentials quenched from the melt and DFT then relaxed. One cell's values scatter about the glass's. Springs kept the hot anions from pairing. So fast a quench leaves more disorder than a real glass has, and the composition may really crystallise or unmix. VASP then calculated the cells in r²SCAN+rVV10 at one k-point, without spin. A cell counts as relaxed if no force is over 0.15 eV/Å. A learned potential proposes how the ions follow a strain or a field, and directions in which it slides are pinned. That can leave one cell's modulus a fifth too high. The moduli are Voigt's averages, an upper bound. Neighbours are counted within 1.32 times the cation's usual distance to its three nearest anions, and their means are over the cations. The mean bond length averages each kind of bond's median. The formation energy is from the elements' crystals and molecules, whose runs had their own cutoff and k-meshes, with no correction. The electrons' responses are plain r²SCAN's. The spectrum is of independent electrons on a finer mesh, with the empty bands raised by HSE06's shift. Tauc's line is fitted where α is 30,000 to 200,000 per cm, and no gap is given where it ends well below the cells' lowest transitions. The index is at 633 nm, from ε∞ in a finite field, with that spectrum's dispersion.", "check_against_measurements": {"summary": "Against measurements on dense films and bulk glasses of oxides and oxynitrides, this method's mean error, and its root-mean-square error in a change, were: density 1% low and 5% (45 cases); Young's modulus 18% low and 21% (29 cases); index 1% high and 3% (34 cases); dielectric constant κ 3% low and 37% (76 cases); Tauc gap 13% low and 23% (31 cases, and 1 with no value). Over amorphous materials of all sorts, they were 1% high and 2% for 50 bond lengths, and 1% high and 13% for 53 coordination numbers. No formation energy or thermal conductivity was compared.", "properties": {"density": {"bar": "met", "least_change_taken_as_resolved": "12%"}, "Young's modulus": {"bar": "missed, with an error in a change of 21% (23% among films), against a bar of 11% and 64% for predicting no change", "least_change_taken_as_resolved": "26%"}, "refractive index": {"bar": "missed, with an error in a change of 4.1% among films, against a bar of 3.5% and 19% for predicting no change", "least_change_taken_as_resolved": "7%"}, "dielectric constant κ": {"bar": "missed, with an error in a change of 37% (45% among films), against a bar of 15% and 90% for predicting no change", "least_change_taken_as_resolved": "57%"}, "Tauc gap": {"bar": "missed, with an error in a change of 23%, against a bar of 9% and 39% for predicting no change", "least_change_taken_as_resolved": "26%"}, "mean bond length": {"bar": "missed, with an error in a change of 2.7% among films, against a bar of 2% and 22% for predicting no change", "least_change_taken_as_resolved": "4%"}, "mean coordination number": {"bar": "missed, with an error in a change of 13% (15% among films), against a bar of 10% and 69% for predicting no change", "least_change_taken_as_resolved": "17%"}}}, "atoms_in_the_cell": {"Al": 26, "Hf": 2, "O": 63, "Ti": 4, "Zr": 6}, "density_g_per_cm3": 4.238, "youngs_modulus_gpa": 165.655, "mean_coordination": 5.184, "mean_bond_length_angstrom": 1.915, "formation_energy_ev_per_atom": -3.348, "static_dielectric_constant": 13.851, "refractive_index": 1.903, "tauc_gap_ev": 4.492, "bulk_modulus_gpa": 135.482, "shear_modulus_gpa": 63.899, "electronic_dielectric_constant": 3.528, "hse06_gap_between_levels_at_gamma_ev": 4.696, "failures": [], "structure_from_the_learned_potential": {"cubic_cell_side_angstrom": 10.329, "positions_angstrom": {"Al": [[5.65, 8.878, 3.026], [10.153, 7.209, 2.467], [8.291, 8.94, 4.778], [0.252, 0.113, 9.811], [2.345, 6.01, 2.532], [10.326, 0.273, 6.7], [8.081, 0.234, 1.868], [1.261, 2.715, 8.545], [2.587, 4.346, 5.243], [3.925, 1.987, 6.724], [3.599, 3.69, 1.764], [7.011, 2.975, 3.117], [3.427, 7.006, 7.286], [4.398, 9.408, 9.159], [7.06, 1.974, 6.225], [9.928, 3.068, 5.551], [7.254, 7.791, 0.802], [2.758, 8.051, 4.204], [4.34, 6.638, 0.072], [9.677, 7.472, 9.652], [2.957, 1.381, 0.52], [0.613, 4.944, 0.451], [3.19, 4.59, 8.449], [6.524, 5.16, 9.283], [6.747, 6.38, 6.56], [2.704, 9.697, 6.313]], "Hf": [[5.442, 2.441, 9.317], [0.467, 0.122, 3.659]], "O": [[1.829, 4.315, 1.909], [4.521, 8.101, 4.574], [7.107, 4.719, 2.664], [7.063, 3.649, 10.033], [6.111, 7.241, 2.409], [3.063, 2.787, 8.013], [7.152, 1.206, 9.42], [5.606, 2.243, 7.285], [7.501, 1.904, 1.847], [0.676, 8.711, 9.941], [4.011, 5.498, 1.43], [1.665, 0.453, 7.138], [3.38, 5.274, 3.918], [2.208, 9.759, 4.528], [2.289, 10.224, 1.177], [8.933, 7.425, 1.174], [4.26, 0.719, 9.701], [4.685, 10.296, 2.816], [2.881, 5.282, 6.74], [9.936, 9.171, 5.662], [8.826, 10.084, 3.407], [1.033, 3.81, 4.536], [9.599, 2.877, 9.0], [5.96, 9.331, 8.347], [3.089, 7.69, 2.485], [3.346, 6.33, 8.965], [0.512, 1.736, 2.627], [7.497, 5.484, 7.863], [3.475, 2.827, 5.28], [10.193, 1.327, 5.316], [9.812, 3.546, 1.045], [7.547, 7.913, 6.215], [0.609, 3.451, 7.026], [5.005, 4.441, 8.773], [1.213, 6.576, 1.154], [0.625, 8.813, 2.429], [1.443, 1.447, 9.777], [6.143, 6.608, 10.204], [6.402, 2.093, 4.56], [9.6, 0.114, 8.274], [9.607, 5.642, 9.763], [10.212, 6.916, 7.779], [1.316, 6.83, 3.964], [5.184, 7.024, 6.933], [9.054, 7.419, 4.05], [2.225, 7.82, 6.091], [7.426, 0.248, 6.648], [3.078, 2.037, 2.304], [9.904, 5.412, 2.68], [6.633, 9.376, 4.414], [8.138, 8.438, 9.438], [8.376, 3.09, 6.534], [9.525, 5.365, 5.809], [3.873, 2.958, 0.21], [3.631, 8.875, 7.646], [5.094, 3.421, 2.831], [4.23, 0.393, 5.922], [6.846, 9.372, 1.52], [6.544, 5.586, 5.003], [1.577, 4.322, 9.365], [3.885, 8.338, 0.121], [9.266, 0.63, 0.564], [8.896, 3.337, 3.927]], "Ti": [[7.679, 10.046, 8.52], [0.26, 3.479, 2.829], [2.046, 8.539, 1.073], [8.593, 2.499, 0.125]], "Zr": [[9.487, 4.738, 7.892], [4.375, 1.568, 3.768], [0.208, 7.194, 5.834], [5.671, 9.006, 6.222], [8.452, 5.397, 4.023], [5.35, 5.626, 3.304]]}}, "structure_relaxed_by_dft": {"cubic_cell_side_angstrom": 10.32, "positions_angstrom": {"Al": [[5.643, 8.867, 3.017], [10.141, 7.199, 2.46], [8.293, 8.929, 4.768], [0.251, 0.116, 9.799], [2.343, 6.003, 2.54], [10.315, 0.28, 6.685], [8.074, 0.23, 1.866], [1.26, 2.708, 8.533], [2.573, 4.331, 5.242], [3.914, 1.973, 6.727], [3.59, 3.69, 1.776], [7.005, 2.969, 3.119], [3.422, 6.998, 7.288], [4.401, 9.402, 9.158], [7.052, 1.974, 6.221], [9.914, 3.067, 5.539], [7.246, 7.789, 0.8], [2.761, 8.045, 4.203], [4.34, 6.629, 0.076], [9.666, 7.467, 9.637], [2.952, 1.389, 0.526], [0.606, 4.941, 0.453], [3.186, 4.584, 8.453], [6.526, 5.155, 9.281], [6.741, 6.374, 6.56], [2.7, 9.685, 6.328]], "Hf": [[5.427, 2.442, 9.306], [0.48, 0.119, 3.649]], "O": [[1.823, 4.315, 1.907], [4.526, 8.092, 4.563], [7.101, 4.711, 2.657], [7.051, 3.646, 10.034], [6.119, 7.232, 2.401], [3.068, 2.786, 8.015], [7.146, 1.211, 9.407], [5.597, 2.235, 7.277], [7.497, 1.899, 1.846], [0.677, 8.708, 9.931], [4.009, 5.496, 1.435], [1.664, 0.477, 7.127], [3.376, 5.253, 3.917], [2.221, 9.76, 4.529], [2.281, 10.221, 1.178], [8.929, 7.43, 1.164], [4.254, 0.722, 9.702], [4.676, 10.282, 2.808], [2.871, 5.276, 6.737], [9.938, 9.166, 5.648], [8.829, 10.067, 3.396], [1.023, 3.808, 4.525], [9.585, 2.88, 8.992], [5.948, 9.339, 8.323], [3.097, 7.682, 2.485], [3.339, 6.322, 8.964], [0.499, 1.726, 2.601], [7.493, 5.475, 7.858], [3.458, 2.808, 5.28], [10.187, 1.328, 5.296], [9.8, 3.544, 1.041], [7.556, 7.901, 6.207], [0.608, 3.435, 7.015], [5.003, 4.441, 8.77], [1.213, 6.572, 1.156], [0.634, 8.796, 2.43], [1.44, 1.448, 9.77], [6.139, 6.609, 10.189], [6.393, 2.09, 4.559], [9.597, 0.121, 8.262], [9.596, 5.64, 9.754], [10.21, 6.926, 7.779], [1.318, 6.82, 3.963], [5.179, 7.026, 6.929], [9.051, 7.411, 4.039], [2.235, 7.813, 6.08], [7.432, 0.251, 6.632], [3.066, 2.038, 2.313], [9.891, 5.406, 2.669], [6.637, 9.36, 4.4], [8.127, 8.432, 9.42], [8.368, 3.09, 6.527], [9.524, 5.359, 5.803], [3.86, 2.971, 0.214], [3.6, 8.859, 7.672], [5.085, 3.417, 2.838], [4.233, 0.375, 5.938], [6.832, 9.371, 1.51], [6.539, 5.581, 5.003], [1.568, 4.317, 9.355], [3.892, 8.33, 0.131], [9.252, 0.622, 0.559], [8.879, 3.335, 3.921]], "Ti": [[7.672, 10.038, 8.504], [0.251, 3.469, 2.811], [2.048, 8.533, 1.077], [8.571, 2.489, 0.119]], "Zr": [[9.482, 4.737, 7.881], [4.365, 1.562, 3.769], [0.215, 7.186, 5.829], [5.672, 9.001, 6.201], [8.437, 5.398, 4.019], [5.346, 5.617, 3.298]]}}, "run_times": ["melt and quench on the learned potential PET-MAD-S 1.6 (with VASP's single points, to correct its pressure), 6 runs (98 to 101 atoms): 6,906 to 7,169 s each on 4 vCPUs (AMD EPYC).", "r²SCAN+rVV10 relaxation in VASP, 6 runs (98 to 101 atoms): 237 to 1,777 s each on 16 vCPUs (AMD EPYC, Intel Xeon).", "r²SCAN response to a field in VASP, 4 runs (98 to 101 atoms): 913 to 1,598 s each on 16 vCPUs (AMD EPYC).", "r²SCAN+rVV10 force constants in VASP, 4 runs (98 to 101 atoms): 616 to 815 s each on 16 vCPUs (AMD EPYC).", "r²SCAN+rVV10 elastic constants in VASP, 6 runs (98 to 101 atoms): 742 to 9,759 s each on 16 vCPUs (AMD EPYC, Intel Xeon).", "HSE06 levels in VASP, 4 runs (98 to 101 atoms): 131 to 188 s each on 16 vCPUs (AMD EPYC).", "r²SCAN optical spectrum in VASP, 4 runs (98 to 101 atoms): 466 to 999 s each on 16 vCPUs (AMD EPYC, Intel Xeon)."]}